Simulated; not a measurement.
{"material": "amorphous SiO₂/largely crystalline HfO₂ with an oxide layer of Sr", "family": "dipole layers between amorphous silica and largely crystalline hafnia", "design": {"dopant": "Sr", "codopant": null, "share": 50}, "added_cations_1e14_per_cm2": {"Sr": 7.26}, "method": "Learned potentials made this structure. NEP89 quenched the two films, and PET-MAD relaxed them, and then, with every mass set to 25 u, melted the middle of the stack at 5000 K, held it at 3200 K for 4.5 ps, cooled it to 1400 K in 9 ps and then to 100 K, and relaxed it. r²SCAN at 500 eV (PAW, Γ point, dipole correction) then relaxed it for up to 12 steps, towards 0.12 eV/Å. Atoms tagged 0 stayed where the potentials put them, and those tagged 2 moved as one body. The undoped stacks' and crystalline oxides' values were calculated beforehand in the DFT code, with the same PAW files. A threshold shift is the vacuum step of a blank, which is the same stack with a layer of HfO₂, less this stack's.", "check_against_measurements": "This method missed its check: for six elements, differences between mean shifts were 0.32 V off, where 0.25 was allowed and predicting no change gives 0.44. That supports a large change's direction, and not its size. The other quantities are unchecked. Measured with Sr alone, in other stacks: the most negative of five caps of unknown dose (Kirsch et al., Applied Physics Letters, 2008), whose shifts were 0.25 to 0.6 V in size (Sivasubramani et al., VLSI Symposium 2007).", "limits": "There is no silicon channel, gate metal or fixed charge, and the layer was put at the interface by hand. The potentials have no explicit long-range electrostatics. PET-MAD's energies favour large dipoles more than r²SCAN's do, so it probably exaggerates differences between layers. The slab's free faces can set its gap. The melt's height is fixed by an assumed volume for each oxide, which the added thickness mostly repeats.", "note": "This is one small glass. Its step scatters from glass to glass by 0.6 to 1.2 V, depending on the layer, so only the mean of many is a prediction. A state's shares are as the DFT code divides it among the atoms, and another division would give other shares.", "zero_of_the_shifts": "The blank only adds HfO₂ to HfO₂, which should shift nothing, yet its vacuum step lies 0.26 ± 0.05 V from that of the stack with no layer, for an unknown cause. So the zero of these shifts is unsure by about that much, and those from the blank were mostly more negative than the measured ones.", "threshold_shift_of_all_cells_V": {"mean": -1.185, "standard_error": 0.085, "cells": 127, "mean_from_the_stack_with_no_layer": -0.909}, "r2SCAN": {"vacuum_step_hafnia_less_silica_eV": -1.49, "slab_gap_eV": 3.554, "highest_filled_state_shares": {"O": 0.94, "Si": 0.05, "Hf": 0.0, "Sr": 0.01}, "lowest_empty_state_shares": {"O": 0.39, "Si": 0.0, "Hf": 0.61, "Sr": 0.0}, "threshold_shift_V": 0.028, "largest_force_left_eV_per_angstrom": 0.092, "dopants": {"Sr": {"effective_coordination_number": 4.62, "oxygen_bond_angstrom": 2.49, "share_of_its_oxygens_on_Si": 0.62, "share_of_its_oxygens_on_Hf": 0.38}}, "Si_O_Si_bridges": 42, "oxygens_on_one_Si": 12, "O_O_bonds": 0}, "structure_from_the_learned_potentials": {"cell_angstrom": [10.5, 10.5, 29.0], "elements": "O Si O O O O O O O O O O O Si Si Si O O Si Si O O O O Si Si O Si Si O Si O Si O O O O Si O Si Si O O O Si O O O O O Si O O O O O O O Si O Si O Si O O Si Si Si Si O O O Hf O O Hf Hf O O O O O O O O O O O O Hf O O O Hf O Hf O O O O O O Hf O Hf O O Hf Hf Hf O O Hf O O O Hf Hf O O O O Hf O Hf Hf O Hf O Hf O Hf O O Hf Hf O O O Hf O O O Hf O O Sr Sr Sr Sr O Sr O O O Sr Sr O Sr O", "tags": "0110011100010000110011011111000110010011100000101001011000011110001100111112112222211121222111121121222111221121222211221121212211222112221112121111111111111111", "positions_angstrom": [[9.02, 7.674, 6.027], [8.778, 9.2, 11.934], [3.571, 5.411, 10.266], [6.569, 7.898, 8.637], [5.704, 0.952, 7.679], [4.528, 6.503, 12.745], [8.608, 1.859, 13.742], [2.615, 1.81, 9.535], [7.184, 9.766, 6.089], [5.627, 4.313, 5.461], [6.888, 3.154, 7.346], [1.643, 3.739, 11.13], [9.786, 10.264, 5.987], [10.114, 6.482, 6.365], [3.222, 9.884, 6.307], [6.782, 3.162, 5.718], [9.893, 10.227, 11.339], [1.329, 9.485, 12.932], [4.653, 4.762, 6.727], [9.652, 3.538, 6.002], [5.917, 6.382, 10.471], [3.17, 7.871, 10.727], [3.261, 10.345, 7.859], [5.682, 2.705, 9.733], [7.312, 1.096, 13.27], [2.546, 6.693, 9.892], [1.769, 9.968, 10.182], [0.994, 10.268, 11.597], [9.175, 4.836, 8.624], [6.327, 1.685, 5.227], [5.993, 0.391, 6.155], [6.722, 10.237, 9.83], [4.744, 5.677, 11.393], [0.166, 2.249, 5.86], [3.303, 5.57, 6.302], [10.169, 4.985, 12.487], [5.41, 5.811, 7.693], [2.508, 6.942, 6.719], [6.204, 0.911, 14.466], [5.414, 2.76, 11.324], [7.568, 9.054, 9.27], [2.224, 7.022, 8.312], [3.272, 8.268, 6.227], [9.987, 6.098, 7.957], [8.67, 9.215, 6.518], [1.891, 0.118, 5.686], [8.213, 8.314, 10.644], [4.352, 3.371, 7.563], [3.883, 2.338, 11.693], [10.084, 5.055, 5.555], [0.534, 0.724, 6.389], [9.795, 4.408, 10.031], [1.067, 7.062, 6.008], [1.443, 1.347, 11.92], [7.134, 8.435, 16.496], [8.748, 9.251, 8.139], [8.274, 3.358, 5.146], [9.363, 3.619, 7.585], [5.638, 2.512, 8.152], [5.541, 4.301, 11.812], [6.068, 9.608, 16.852], [6.479, 1.866, 12.078], [0.439, 4.809, 11.123], [4.597, 10.316, 5.587], [0.81, 0.624, 8.019], [6.348, 6.304, 8.893], [2.402, 2.343, 11.046], [4.682, 0.274, 14.58], [2.168, 0.381, 8.909], [7.698, 5.417, 8.888], [9.266, 8.061, 12.937], [1.139, 6.226, 10.649], [0.301, 7.588, 18.541], [9.258, 1.148, 18.52], [7.303, 8.76, 20.124], [2.07, 0.707, 23.422], [2.254, 10.153, 19.685], [7.312, 5.998, 20.002], [3.819, 7.106, 23.853], [3.819, 9.913, 23.794], [7.318, 9.914, 23.802], [7.321, 1.856, 23.852], [3.82, 4.663, 23.799], [7.209, 0.836, 20.021], [7.378, 3.49, 20.207], [3.891, 8.773, 20.22], [9.06, 4.71, 21.846], [0.321, 9.143, 20.139], [9.069, 7.431, 22.038], [9.069, 0.709, 23.424], [5.568, 9.958, 21.84], [3.587, 6.681, 16.453], [2.024, 6.377, 18.479], [5.552, 10.174, 19.8], [5.392, 8.873, 18.191], [2.07, 5.958, 23.426], [5.696, 6.314, 18.081], [0.199, 6.165, 20.022], [9.059, 9.958, 21.84], [5.804, 3.414, 18.149], [7.318, 4.665, 23.807], [5.569, 4.709, 21.845], [5.571, 0.708, 23.425], [0.525, 7.118, 16.544], [5.573, 4.81, 19.647], [3.994, 0.76, 19.487], [3.82, 1.854, 23.852], [0.321, 3.294, 22.326], [0.246, 2.516, 17.972], [2.099, 4.812, 19.765], [2.067, 4.705, 21.843], [8.92, 3.63, 18.075], [3.822, 8.543, 22.323], [2.071, 2.179, 22.034], [5.57, 7.43, 22.04], [2.067, 9.954, 21.839], [3.82, 7.395, 18.432], [9.08, 4.943, 19.702], [0.318, 9.913, 23.791], [0.321, 7.106, 23.852], [3.753, 3.585, 20.135], [1.54, 1.138, 18.594], [0.32, 8.542, 22.322], [0.305, 2.396, 16.052], [7.32, 3.299, 22.329], [8.951, 10.108, 19.729], [7.321, 7.107, 23.854], [3.821, 3.294, 22.326], [0.341, 3.556, 20.065], [7.42, 2.272, 18.568], [0.322, 1.854, 23.851], [9.068, 5.96, 23.429], [5.572, 2.181, 22.04], [3.927, 6.033, 19.898], [7.378, 7.41, 18.52], [5.571, 5.959, 23.43], [9.07, 2.182, 22.038], [0.319, 4.664, 23.797], [9.093, 8.809, 18.245], [1.889, 5.677, 16.41], [6.403, 0.546, 17.537], [2.07, 7.428, 22.036], [7.776, 5.853, 14.469], [7.319, 8.548, 22.326], [1.856, 3.979, 17.779], [4.177, 10.067, 13.261], [1.458, 1.02, 14.436], [2.014, 7.182, 12.983], [3.749, 2.212, 17.602], [5.592, 6.665, 15.066], [7.575, 10.063, 12.657], [8.054, 6.055, 12.088], [1.58, 5.305, 14.58], [4.951, 9.55, 15.704], [9.007, 6.332, 18.116], [9.438, 3.919, 14.6], [5.06, 9.266, 11.249], [2.164, 8.807, 18.252], [9.085, 7.673, 15.264], [3.65, 1.286, 15.309]]}, "structure_after_r2SCAN": {"cell_angstrom": [10.5, 10.5, 29.0], "elements": "O Si O O O O O O O O O O O Si Si Si O O Si Si O O O O Si Si O Si Si O Si O Si O O O O Si O Si Si O O O Si O O O O O Si O O O O O O O Si O Si O Si O O Si Si Si Si O O O Hf O O Hf Hf O O O O O O O O O O O O Hf O O O Hf O Hf O O O O O O Hf O Hf O O Hf Hf Hf O O Hf O O O Hf Hf O O O O Hf O Hf Hf O Hf O Hf O Hf O O Hf Hf O O O Hf O O O Hf O O Sr Sr Sr Sr O Sr O O O Sr Sr O Sr O", "tags": "0110011100010000110011011111000110010011100000101001011000011110001100111112112222211121222111121121222111221121222211221121212211222112221112121111111111111111", "positions_angstrom": [[9.02, 7.674, 6.027], [8.851, 9.127, 11.931], [3.618, 5.336, 10.263], [6.569, 7.898, 8.637], [5.704, 0.952, 7.679], [4.529, 6.363, 12.789], [8.758, 1.964, 13.362], [2.66, 1.775, 9.556], [7.184, 9.766, 6.089], [5.627, 4.313, 5.461], [6.888, 3.154, 7.346], [1.573, 3.629, 11.083], [9.786, 10.264, 5.987], [10.114, 6.482, 6.365], [3.222, 9.884, 6.307], [6.782, 3.162, 5.718], [10.032, 10.098, 11.377], [1.561, 9.266, 12.864], [4.653, 4.762, 6.727], [9.652, 3.538, 6.002], [5.939, 6.375, 10.476], [3.278, 7.789, 10.728], [3.261, 10.345, 7.859], [5.677, 2.702, 9.727], [7.466, 1.114, 13.125], [2.625, 6.649, 9.864], [1.856, 9.905, 10.154], [1.125, 10.13, 11.607], [9.175, 4.836, 8.624], [6.327, 1.685, 5.227], [5.993, 0.391, 6.155], [6.737, 10.211, 9.843], [4.791, 5.641, 11.388], [0.166, 2.249, 5.86], [3.303, 5.57, 6.302], [10.374, 5.113, 12.5], [5.41, 5.811, 7.693], [2.508, 6.942, 6.719], [6.537, 0.966, 14.468], [5.437, 2.755, 11.318], [7.584, 9.029, 9.283], [2.224, 7.022, 8.312], [3.272, 8.268, 6.227], [9.987, 6.098, 7.957], [8.67, 9.215, 6.518], [1.891, 0.118, 5.686], [8.283, 8.281, 10.622], [4.352, 3.371, 7.563], [3.891, 2.425, 11.715], [10.084, 5.055, 5.555], [0.534, 0.724, 6.389], [9.746, 4.447, 10.074], [1.067, 7.062, 6.008], [1.587, 1.206, 11.959], [7.345, 7.942, 16.55], [8.748, 9.251, 8.139], [8.274, 3.358, 5.146], [9.363, 3.619, 7.585], [5.638, 2.512, 8.152], [5.657, 4.284, 11.797], [6.333, 9.192, 16.8], [6.43, 1.754, 12.02], [0.482, 4.801, 11.079], [4.597, 10.316, 5.587], [0.81, 0.624, 8.019], [6.348, 6.304, 8.893], [2.424, 2.291, 11.068], [5.085, 0.234, 14.649], [2.168, 0.381, 8.909], [7.698, 5.417, 8.888], [9.282, 7.988, 12.96], [1.21, 6.17, 10.566], [0.602, 7.142, 18.509], [9.559, 0.678, 18.514], [7.553, 8.288, 20.042], [2.361, 0.237, 23.39], [2.532, 9.695, 19.663], [7.629, 5.529, 19.975], [4.11, 6.636, 23.822], [4.11, 9.442, 23.763], [7.609, 9.444, 23.77], [7.612, 1.386, 23.821], [4.111, 4.193, 23.768], [7.493, 0.371, 20.014], [7.703, 3.025, 20.193], [4.178, 8.291, 20.182], [9.351, 4.24, 21.814], [0.6, 8.676, 20.104], [9.36, 6.961, 22.007], [9.36, 0.239, 23.393], [5.859, 9.488, 21.809], [3.849, 6.234, 16.414], [2.296, 5.925, 18.434], [5.83, 9.708, 19.749], [5.431, 8.559, 18.028], [2.361, 5.487, 23.395], [5.968, 5.923, 18.099], [0.501, 5.72, 20.011], [9.35, 9.488, 21.809], [6.132, 3.003, 18.163], [7.609, 4.195, 23.776], [5.86, 4.239, 21.814], [5.862, 0.238, 23.394], [0.804, 6.704, 16.481], [5.87, 4.393, 19.64], [4.267, 0.311, 19.589], [4.11, 1.384, 23.82], [0.612, 2.824, 22.295], [0.528, 2.033, 17.878], [2.357, 4.375, 19.745], [2.358, 4.235, 21.812], [9.229, 3.158, 18.045], [4.113, 8.073, 22.292], [2.362, 1.709, 22.003], [5.861, 6.96, 22.009], [2.358, 9.484, 21.807], [4.082, 6.947, 18.409], [9.4, 4.455, 19.682], [0.608, 9.443, 23.76], [0.612, 6.636, 23.82], [4.029, 3.137, 20.104], [1.831, 0.688, 18.583], [0.611, 8.072, 22.291], [0.575, 1.895, 15.975], [7.611, 2.829, 22.298], [9.219, 9.639, 19.691], [7.612, 6.637, 23.823], [4.112, 2.824, 22.294], [0.624, 3.101, 20.062], [7.73, 1.817, 18.561], [0.612, 1.384, 23.82], [9.359, 5.49, 23.398], [5.863, 1.711, 22.009], [4.192, 5.574, 19.878], [7.718, 6.916, 18.479], [5.862, 5.488, 23.398], [9.361, 1.712, 22.006], [0.61, 4.194, 23.766], [9.385, 8.346, 18.192], [2.15, 5.234, 16.375], [6.769, 0.073, 17.548], [2.361, 6.958, 22.005], [8.027, 5.596, 14.421], [7.61, 8.078, 22.295], [2.081, 3.542, 17.753], [4.316, 10.316, 13.323], [2.069, 0.705, 14.41], [2.03, 6.868, 12.997], [4.017, 1.872, 17.811], [5.819, 6.23, 15.015], [7.682, 10.057, 12.598], [8.153, 5.941, 12.059], [1.782, 4.798, 14.57], [5.475, 9.306, 15.446], [9.336, 5.844, 18.09], [9.804, 3.702, 14.503], [4.981, 9.426, 11.227], [2.427, 8.365, 18.213], [9.32, 7.392, 15.256], [4.102, 1.085, 15.593]]}, "run_times": ["melt and quench of 2 cells with the learned potential PET-MAD, 64 runs (160 atoms): 2,060 to 5,392 s each on 4 vCPUs (AMD EPYC, Intel Xeon).", "r²SCAN relaxation, 127 runs (160 atoms): 83 to 706 s each on 16 vCPUs (AMD EPYC, Intel Xeon).", "HSE06 single point, 4 runs (160 atoms): 406 to 810 s each on 16 vCPUs (AMD EPYC, Intel Xeon)."]}